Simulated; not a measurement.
{"formula": "Lu2CdS4", "space_group": "Fd-3m", "property": "surface energy and band edges", "of": {"face": "(1 0 0)", "terminations": ["half a plane of Cd, with 2 S at 1.29 Å beneath it as cut", "half a plane of Cd, with 2 S at 1.29 Å beneath it as cut"]}, "method": {"name": "r²SCAN on a slab, with HSE06 for the band edges that are marked so", "program": "dft", "known_error": "In our tests on ten faces, ionisation energies were on average 0.4 eV off in HSE06 and 0.8 in r²SCAN, and up to 1.1 and 1.7 too low (MgO), and seven faces' affinities 0.3 and 0.4 eV off on average, and up to 0.9 and 1.2; the surface energy is untested."}, "notes": ["The band edges are the crystal's own, and leave out the face's states in the gap, which either side may hold.", "The cut leaves half of one plane on each side, and a face that ends in a whole plane can have very different values.", "The cut breaks 6.5 Lu–S (2.68 Å) and 3.3 Cd–S (2.55 Å) bonds per nm², for the two new faces together.", "The slab's two sides end in the same planes, but their atoms may lie differently, so its energy and stress are their means, and any pair of numbers has one for each.", "The slab is bare and stoichiometric. A learned potential (PET-OMat) chose its cut and starting positions, from which r²SCAN relaxed it, with its middle held. A reconstruction may have been missed.", "The remaining notes are on the crystal's structure and ground state.", "The gap in r²SCAN is typically 20 to 30% too narrow, by our tests."], "caution": "Some of these results are doubtful; see the notes after them.", "values": {"mean_surface_energy_J_per_m2": 0.68, "ionisation_energy_eV": [6.03, 6.02], "electron_affinity_eV": [4.47, 4.45], "ionisation_energy_hse06_eV": [6.4, 6.39], "electron_affinity_hse06_eV": [4.26, 4.24], "filled_surface_states_above_valence_top_eV": 0.36, "mean_tensile_surface_stress_averaged_over_directions_N_per_m": 0.2, "outer_atoms_move_out_from_slab_middle_A": [{"Cd": -1.31}, {"Cd": -1.48}]}, "structure": {"origin_choice": 2, "cell": {"a": 11.061}, "sites": [["Lu", "16c", 0, 0, 0], ["Cd", "8b", 0.375, 0.375, 0.375], ["S", "32e", 0.2418, 0.2418, 0.2418]], "relaxed_in": "r²SCAN", "starting_structure": "a measured one from the Crystallography Open Database", "slab": {"atoms": 84, "thickness_A": 16.6, "surface_cell": {"a": 7.82, "b": 15.64, "gamma": 90.0}}}, "ground_state": {"method": "r²SCAN", "program": "dft", "energy_above_hull_meV_per_atom": 0, "magnetic_order": "none"}, "notes_on_the_results": {"notes": ["Relaxing forms new Cd–S bonds of 2.69 Å in place of severed ones.", "It moves Cd atoms by up to 2.0 Å, so the values are of a face that has rearranged, and may no longer end as it was cut.", "The remaining notes are on the crystal's structure and ground state.", "Learned potentials relaxed some other structures of this formula and put them higher, and DFT didn't calculate them, so one may still be lower."]}, "run_times": {"this_property": ["The learned potential PET-OMat, first guess at the structure, which DFT may not use (14 atoms): 11 s on 4 vCPUs (AMD EPYC).", "The learned potential PET-OMat, screening and relaxations of candidate slabs, 3 runs (at most 128 atoms): from 76 s (1 face) to 6.9 min (8 faces) on 16 vCPUs, summing to 9.8 min.", "r²SCAN single point, 13 runs: from 40 s (84 atoms, 2 k-points, cell with vacuum) to 7.0 min (84 atoms, 28 k-points, cell with vacuum) on 16 vCPUs (Intel Xeon), summing to 30 min.", "r²SCAN single point, 8 runs: from 20 s (28 atoms, 24 k-points) to 3.9 min (14 atoms, 595 k-points) on 4 vCPUs, summing to 12 min.", "r²SCAN relaxation in a fixed cell (56 atoms, 6 k-points, cell with vacuum, 6 steps): 3.5 min on 4 vCPUs (Intel Xeon Platinum 8488C).", "r²SCAN relaxation in a fixed cell, 5 runs (cell with vacuum): from 89 s (56 atoms, 6 k-points, 7 steps) to 12 min (84 atoms, 6 k-points, 15 steps) on 16 vCPUs (Intel Xeon), summing to 20 min.", "r²SCAN single point with band energies, 3 runs (cell with vacuum): from 3.2 min (84 atoms, 6 k-points, bands at 14 k-points) to 8.2 min (140 atoms, 4 k-points, bands at 12 k-points) on 16 vCPUs (Intel Xeon), summing to 17 min.", "r²SCAN single point with band energies (14 atoms, 3×3×3 k-mesh, bands at 1 k-point): 7 s on 4 vCPUs (Intel Xeon).", "HSE06 single point, 4 runs: from 13 s (14 atoms, 3×3×3 k-mesh) to 5.6 min (84 atoms, 2 k-points, cell with vacuum) on 16 vCPUs (Intel Xeon), summing to 12 min.", "Together these used 25 vCPU-hours.", "These runs were for 5 cuts of its faces together."]}}